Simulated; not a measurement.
{"fragment": "NH2NH", "formula": "H3N2", "covered_by": "I*, 7 in the cell, or 6.3 a nm²", "face": "Mo(321)", "about": "Part of a network of reactions for the thermal atomic layer deposition of Mo on itself. The slab was cut from the crystal at rev-vdW-DF2's lattice (a = 3.149 Å), and is 8.2 Å thick, with its lowest 45% of atoms held. It has narrow (110) terraces, between close-packed steps. In rev-vdW-DF2's tests of this slab with Cl, CO and an adatom, a finer k-mesh than the energies' moved an energy of adsorption by up to 0.02 eV (0.9%), a wider cell (where the site was the same) by 0.010 eV (0.5%), and more held layers by 0.007 eV (0.4%), where the percentages are of those energies' mean size.", "method": "Plane-wave PAW DFT in our DFT code. rev-vdW-DF2 made the structures and vibrations, from starts that learned potentials proposed, and r²SCAN+rVV10, optB88-vdW and RPBE are single points on those structures. optB88-vdW is close kin to rev-vdW-DF2, so their agreement shows little. RPBE has no dispersion, so it binds large fragments too weakly, to the slab and to each other. A star marks what is adsorbed. Energies are electronic, with no zero-point energy unless they say so. PET-MAD ran with D3 dispersion. The slab is Mo66, with its lowest 30 atoms held, in a cell of 1.11 nm² by 25 Å, with a dipole correction. Its k-mesh is 2×2 shifted for structures and 3×3 for energies, which are extrapolated from a Gaussian smearing of 0.2 eV. Each energy had a search for lower electronic states. rev-vdW-DF2's also tested for a magnet, and the other methods have spin only where it found one. In a bond or a structure the slab's atoms are marked (s) and the layer's (l), and z is from the slab's highest atom under the layer alone. Atoms count as bonded within 1.22 times the sum of their covalent radii plus 0.1 Å, and hollows of different stacking aren't told apart. Wavenumbers are with the slab held still, so by the reduced mass the stretch of a bond to one of its atoms is too low, by up to about half where that atom is much the lighter. The layer is held still too, so the stretch of a heavy atom's bond to one of its light atoms can be several times too low. The layer's copies are spectators, and whatever the equation names is added to them. Every structure has that same count, which stay whole on the slab but are arranged anew, and its energy is taken against the layer alone, as its own search arranged it, which needn't be the lowest way. What is added can squeeze the spectators into the rest of a small cell, which can cost more than on a wide face at this coverage. Only a metal atom that is added, bare or in a complex, may bond to spectators, and not if one of its ligands is their like. Any other bond to one counts as another species, and so as another step. Whether such a layer would form, or last at a process's temperature, isn't tested here.", "the_layer_alone_in_rev-vdW-DF2": {"copies_by_their_bonds": {"I to 3 Mo": 3, "I to 2 Mo": 3, "I to 5 Mo": 1}}, "known_errors": ["Against 9 binding energies of H, O and small molecules on Ru, Rh and Ir, derived from measurements, the mean absolute error was 0.33 eV (29% of the mean size) in rev-vdW-DF2, 0.49 (43%) in r²SCAN+rVV10, 0.33 (29%) in optB88-vdW and 0.29 (25%) in RPBE. In rev-vdW-DF2, all of them were too strong. RPBE's error is mostly that of NH₃ and two alkanes, which it binds too weakly or not at all. In rev-vdW-DF2, 7 differences between them of over 0.2 eV (0.61 on average) were 25% off, and 100% had the right sign. So rev-vdW-DF2 missed our pass mark (0.2 eV and 25%, with differences under 50% off and 85% right in sign). Trends between faces are barely tested. No measured case had a halogen, a precursor or a large ligand, or was on Mo or a compound.", "That check is of clean faces. Among spectators only two values were checked, water's binding among O on Ru and CO's barrier to burning among O on Rh (with 0.44 of a layer, against the measured 0.5), and the mean absolute error was 0.18 eV (20% of the mean size) in rev-vdW-DF2, 0.33 (37%) in r²SCAN+rVV10, 0.18 (21%) in optB88-vdW and 0.27 (30%) in RPBE. These are too few for a pass.", "A lower arrangement may exist. A fragment that is no step's reactant has seldom had such a start.", "Of 161 random states and tops on covered faces, a search twice as long from another seed found one lower by over 0.1 eV for 29 (18%), by 1.12 eV at most, and only a higher one for 25. It found one for 1 of the 2 that had none.", "In 14 random cases with no spin in the narrower cells, VASP's r²SCAN+rVV10 gave the saddles' heights over their two ends within 0.008 eV of this program's on average (1.0% of their mean size), and 0.04 eV at worst."], "search": "The learned potential PET-MAD relaxed 68 starts, and then 32 changes to the lowest. Another learned potential relaxed the lowest again. DFT relaxed 5 of the proposed structures.", "reaction": "2 NH3(g) → NH2NH* + 1.5 H2(g)", "its_energy_eV": {"covered": {"rev-vdW-DF2": 0.32, "r²SCAN+rVV10": 0.33, "optB88-vdW": 0.3, "RPBE": 1.46, "range": "1.16 eV, 193% of their mean size (0.03 eV without RPBE)", "signs": "agree"}, "clean": {"rev-vdW-DF2": -0.35, "r²SCAN+rVV10": -0.35, "optB88-vdW": -0.36, "RPBE": 0.53}}, "rise_from_the_clean_face_eV": {"rev-vdW-DF2": 0.67, "r²SCAN+rVV10": 0.68, "optB88-vdW": 0.66, "RPBE": 0.92, "range": "0.26 eV, 35% of their mean size (0.02 eV without RPBE)", "signs": "agree"}, "in_rev-vdW-DF2": {"bonded": "N to 2 Mo; N to 1 Mo", "bonded_on_the_clean_face": "N to 2 Mo; N to 1 Mo", "bonds_to_the_slab_Å": {"N1–Mo(s)": [2.12, 2.17], "N3–Mo(s)": [2.37]}, "own_bonds_Å": {"N1–H2": 1.03, "N1–N3": 1.45, "N3–H4": 1.03, "N3–H5": 1.03}, "bader_charge_e": -0.49, "bader_charges_e": {"N1": -0.83, "H2": 0.36, "N3": -0.74, "H4": 0.36, "H5": 0.36}, "work_function_eV": {"the_layer_alone": 4.52, "with_it": 4.4}, "wavenumbers_cm-1": "198 233 334 417 501 615 741 925 1097 1224 1315 1537 3167 3249 3289", "to_the_nearest_spectators_Å": ["H4–I(l) 2.79", "H5–I(l) 3.11", "N3–I(l) 3.28"], "structure_Å": "N1 0.00 0.00 1.47; H2 0.26 0.31 2.42; N3 -1.08 -0.96 1.52; H4 -1.86 -0.55 2.07; H5 -0.76 -1.83 1.98; Mo(s) -0.51 1.36 -0.07; Mo(s) 1.46 -0.69 0.03; Mo(s) -1.43 -1.18 -0.81; I(l) -2.72 2.06 2.51; I(l) -0.43 -4.83 1.22; I(l) -4.21 -1.91 1.32"}, "run_times": ["a search for a fragment's layers with the learned potential PET-MAD (78 atoms): 1,413 s on 16 vCPUs (AMD EPYC).", "anneals by molecular dynamics, and relaxations with a learned potential, and not DFT (73 atoms): 92 s on one shared H100.", "relaxations with a learned potential, and not DFT, 2 runs (73 to 78 atoms): 1 to 2 s each on one shared H100.", "rev-vdW-DF2 relaxation of a slab in our DFT code, 10 runs (73 to 78 atoms): 89 to 233 s each on 16 vCPUs (AMD EPYC, Intel Xeon).", "rev-vdW-DF2 single point on a slab in our DFT code, with a search for lower electronic states, 3 runs (73 to 78 atoms): 36 to 1,151 s each on 16 vCPUs (AMD EPYC, Intel Xeon).", "a search for a fragment's poses with the learned potential PET-MAD (71 atoms): 134 s on 16 vCPUs (AMD EPYC).", "a search for a fragment's poses among spectators with the learned potential PET-MAD (78 atoms): 277 s on 16 vCPUs (Intel Xeon).", "r²SCAN+rVV10 single point on a slab in our DFT code, with a search for lower electronic states, 2 runs (73 to 78 atoms): 208 to 234 s each on 16 vCPUs (AMD EPYC, Intel Xeon).", "optB88-vdW single point on a slab in our DFT code, with a search for lower electronic states, 2 runs (73 to 78 atoms): 56 to 87 s each on 16 vCPUs (AMD EPYC).", "RPBE single point on a slab in our DFT code, with a search for lower electronic states, 2 runs (73 to 78 atoms): 60 to 77 s each on 16 vCPUs (AMD EPYC, Intel Xeon).", "rev-vdW-DF2 force constants of an adsorbate by finite differences in our DFT code (78 atoms): 1,002 s on 16 vCPUs (Intel Xeon)."]}